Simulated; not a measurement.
{"formula": "Sr3Ga2N4", "space_group": "C2/c", "property": "Seebeck coefficient against doping and temperature", "of": {"carriers": "electrons"}, "method": {"name": "Boltzmann equation at a constant relaxation time, on HSE06's bands with spin–orbit coupling, as our own script fitted them to its levels and r²SCAN's", "program": "The DFT code and BoltzTraP2 26.3.1", "known_error": "In our only tests with gaps over 1 eV in r²SCAN, on three oxides and TiCoSb, whose gaps reach 2.2 eV, it fell short of all 14 measured coefficients, typically by a third."}, "notes": ["BoltzTraP2 interpolated the bands from 211 k-points that symmetry leaves distinct, and misses further points near the edges by about 3 meV.", "Each mass is that of one parabolic band with as many electrons and the same conductivity or Seebeck coefficient.", "The values without an axis are for grains of all orientations side by side. In so low a symmetry the axes are the conductivity's principal ones, which are found anew at each doping and temperature.", "While one sign of carrier conducts, the coefficient depends on how the relaxation time changes with energy, and not on its length. The second set of values has scattering in proportion to the density of states, which in doped crystals missed measurements by more, nearly always falling short, and sometimes had the wrong sign.", "Doping only moves the Fermi level in the static crystal's bands, which is crude at 10²¹ per cm³. Phonon drag and polarons are left out, and whether the crystal can be so doped or so heated isn't calculated.", "The remaining notes are on the crystal's structure and ground state.", "The gap in r²SCAN is typically 20 to 30% too narrow, by our tests."], "caution": "Some of these results are doubtful; see the notes after them.", "values": {"net_doping_per_cm3": [1e+18, 1e+19, 1e+20, 1e+21], "seebeck_coefficient_microvolt_per_K": {"300 K": [-317, -139, -39, null], "600 K": [-408, -217, -75, null], "900 K": [-465, -272, -113, null]}, "seebeck_coefficient_with_scattering_by_density_of_states_microvolt_per_K": {"300 K": [-266, -99, -19, null], "600 K": [-354, -168, -35, null], "900 K": [-406, -213, -52, null]}, "seebeck_coefficient_by_axis_microvolt_per_K": {"best conducting": {"300 K": [-317, -139, -39, null], "600 K": [-408, -217, -74, null], "900 K": [-464, -270, -108, null]}, "second": {"300 K": [-316, -138, -39, null], "600 K": [-408, -218, -77, null], "900 K": [-467, -274, -118, null]}, "third": {"300 K": [-317, -139, -38, null], "600 K": [-407, -216, -74, null], "900 K": [-464, -271, -114, null]}}, "conductivity_over_relaxation_time_1e18_per_ohm_m_s": {"300 K": [0.11, 1.1, 9.0, null], "600 K": [0.1, 1.0, 8.7, null], "900 K": [0.096, 0.94, 8.1, null]}, "conductivity_over_relaxation_time_by_axis_1e18_per_ohm_m_s": {"best conducting": {"300 K": [0.12, 1.2, 9.9, null], "600 K": [0.11, 1.1, 9.7, null], "900 K": [0.11, 1.0, 8.8, null]}, "second": {"300 K": [0.11, 1.1, 9.5, null], "600 K": [0.11, 1.1, 9.3, null], "900 K": [0.1, 0.99, 8.6, null]}, "third": {"300 K": [0.092, 0.9, 7.5, null], "600 K": [0.087, 0.85, 7.3, null], "900 K": [0.081, 0.79, 6.7, null]}}, "fermi_level_above_the_conduction_band_bottom_eV": {"300 K": [-0.03, 0.06, 0.28, null], "600 K": [-0.11, 0.02, 0.27, null], "900 K": [-0.22, -0.03, 0.24, null]}, "conductivity_mass_in_electron_masses": {"300 K": [0.26, 0.27, 0.31, null], "600 K": [0.27, 0.28, 0.32, null], "900 K": [0.29, 0.3, 0.35, null]}, "seebeck_mass_in_electron_masses": {"300 K": [0.25, 0.25, 0.28, null], "600 K": [0.26, 0.26, 0.28, null], "900 K": [0.27, 0.27, 0.3, null]}, "highest_power_factor_over_relaxation_time_1e10_W_per_m_K2_s": {"300 K": 2.0, "600 K": 5.6, "900 K": 13}, "doping_at_that_power_factor_per_cm3": {"300 K": 1e+19, "600 K": 3e+19, "900 K": 4e+20}, "seebeck_coefficient_at_that_power_factor_microvolt_per_K": {"300 K": -134, "600 K": -133, "900 K": -76}, "with_a_coefficient_of_at_least_100_microvolt_per_K": {"highest_power_factor_over_relaxation_time_1e10_W_per_m_K2_s": {"900 K": 10}, "doping_at_that_power_factor_per_cm3": {"900 K": 8e+19}, "seebeck_coefficient_at_that_power_factor_microvolt_per_K": {"900 K": -125}}, "gap_of_these_bands_eV": 2.74}, "structure": {"cell": {"a": 11.239, "b": 8.712, "c": 5.76, "beta": 92.54}, "sites": [["Sr", "4e", 0, 0.1023, 0.25], ["Sr", "8f", 0.121, 0.3637, 0.5571], ["Ga", "8f", 0.2055, 0.1184, 0.9175], ["N", "8f", 0.1245, 0.3171, 0.0195], ["N", "8f", 0.1652, 0.073, 0.5866]], "relaxed_in": "r²SCAN", "starting_structure": "a calculated one from the Alexandria database"}, "ground_state": {"method": "r²SCAN", "program": "dft", "energy_above_hull_meV_per_atom": 12, "magnetic_order": "none"}, "notes_on_the_results": {"notes": ["The bands are r²SCAN's, corrected by a fit to HSE06's own levels at 38 k-points. Near the edges the fit misses a point that is left out of it by about 3 meV, on average.", "The bands have a gap of 2.74 eV, against a gap of 2.15 eV in r²SCAN with spin–orbit coupling.", "Within 0.3 eV of their bottom, the conduction bands have minima at Γ (one valley).", "A null Seebeck coefficient at one doping is where the Fermi level would lie over 0.5 eV beyond the gap, which wasn't calculated.", "The highest power factor is sought among the dopings of 10¹⁷ to 10²¹ per cm³ that give the coefficient the carriers' own sign, and leave the Fermi level within 0.5 eV of the gap. At 900 K it is still rising at one of those limits. At 900 K its coefficient is under 100 μV/K in size, so the carriers' own conduction of heat would leave a poor thermoelectric.", "The remaining notes are on the crystal's structure and ground state.", "The crystal lies 12 meV per atom above another structure of this formula, one from the Materials Project in space group Pnna."]}, "run_times": {"this_property": ["r²SCAN+SOC single point with band energies, 6 runs (18 atoms, 30 k-points): from 16 s (bands at 8 k-points) to 67 s (bands at 62 k-points) on 16 vCPUs, summing to 3.9 min.", "Gaussian-process model of a hybrid's correction to the bands, 3 runs: 2 to 3 s each on 4 vCPUs (AMD EPYC), summing to 7 s.", "HSE06+SOC single point with band energies, 3 runs (18 atoms, 18 k-points, light settings): from 1.7 min to 2.2 min (both of those: bands at 9 k-points) on 32 vCPUs (Intel Xeon), summing to 5.6 min.", "BoltzTraP2, band interpolation and Boltzmann transport (18 atoms, 14 bands, 211 irreducible k-points): 9 s on 4 vCPUs (AMD EPYC).", "BoltzTraP2, band interpolation and search for valleys (18 atoms, 14 bands, 211 irreducible k-points): 4 s on 4 vCPUs (AMD EPYC).", "Together these used 4.1 vCPU-hours."]}}